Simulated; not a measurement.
{"formula": "K2Zr(BO3)2", "space_group": "R-3m", "property": "point defect", "of": {"defect": "K on Zr's site"}, "method": {"name": "HSE06 supercell at one k-point, with the atoms held where r²SCAN left them after a search in PBEsol, and corrected for its size", "program": "VASP 6.6.1, with our DFT code for the band gap and the permittivities, and pydefect 0.10.1 for the correction", "known_error": "This sort of defect wasn't checked systematically, but donors' levels deeper than 0.1 eV were 0.3 eV from measured ones on average, and anion vacancies' 0.5 eV; it binds localised holes less deeply than our study in r²SCAN, by up to 2 eV in the widest gaps."}, "notes": ["Charges from +1 to −3 were calculated, in a supercell of 66 atoms whose images lie 10.0 Å apart. There, at one mean-value k-point, away from Γ, VASP relaxed 17 defect structures with PBEsol, and then, with r²SCAN, the best at each charge that the defect held. A relaxation stops, often at its first step in the second functional, once it is predicted to gain under 4 meV more in the first or 8 meV in the second, and that gain is counted. One that runs out of steps may have up to 50 meV left. The size correction (after Kumagai and Oba) uses a static permittivity of 7.7 to 9.7 by axis.", "Only the nearest neighbours are listed, so longer bonds may be left out.", "The remaining notes are on the crystal's structure and ground state.", "The gap in r²SCAN is typically 20 to 30% too narrow, by our tests."], "caution": "Some of these results are doubtful; see the notes after them.", "values": {"host_band_gap_eV": 5.3, "stable_charges": null, "transition_levels": [{"charges": "0/-1", "above_valence_band_eV": null, "below_conduction_band_eV": null}, {"charges": "-1/-2", "above_valence_band_eV": null, "below_conduction_band_eV": null}, {"charges": "-2/-3", "above_valence_band_eV": 1.53, "below_conduction_band_eV": 3.77}]}, "structure": {"cell": {"a": 5.297, "c": 17.456}, "sites": [["K", "6c", 0, 0, 0.21], ["Zr", "3a", 0, 0, 0], ["B", "6c", 0, 0, 0.404], ["O", "18h", 0.15, 0.85, 0.5955]], "relaxed_in": "r²SCAN", "starting_structure": "a measured one from the Crystallography Open Database"}, "ground_state": {"method": "r²SCAN", "program": "our DFT code", "energy_above_hull_meV_per_atom": 0, "magnetic_order": "none"}, "notes_on_the_results": {"notes": ["VASP then ran HSE06 on three of the defect's structures and on the perfect cell, with the atoms held. Those are the states that were stable in r²SCAN or might become so, and the hybrid hasn't tested any other charge. The valence-band top is the perfect cell's highest level, moved by r²SCAN's step from its k-point to the true top, and the gap of 5.3 eV is HSE06's by our DFT code.", "As the Fermi level rises through the gap, the defect's charge seems to go from 0 to −1, then −2, then −3. (0/−1) isn't settled: at a charge of 0, a further hole may well be held like the one before it, but this method can't show by how much. (−1/−2) isn't settled: at a charge of −1, a further hole may well be held like the one before it, but this method can't show by how much. (−2/−3) lies 1.53 eV above the valence-band top and 3.77 eV below the conduction-band bottom. It isn't known whether the defect can turn positive.", "Counting from the valence-band top, the study from r²SCAN's energies, in the same gap, has (0/−1) not settled; (−1/−2) not settled; (−2/−3) at 2.34 eV. That study's energy at a charge of −2 isn't plain r²SCAN's, whose self-interaction tends to spread a carrier. The trapped hole's energy is taken from its orbital, as calculated in the same structure without that carrier. Not all of that study's levels are settled.", "At a charge of −3, it has 6 O at 2.58 to 2.60 Å, where Zr had 6 O at 2.09 Å. At a charge of −2, with one unpaired electron and 68% of the atoms' spin on one O, it has 6 O at 2.55 to 2.66 Å, where Zr had 6 O at 2.09 Å.", "With self-interaction taken out, the study in r²SCAN traps a hole 2.34 eV from the valence-band top, at a charge of −2. Methods can differ by half an eV or more on such a carrier, even on one structure.", "HSE06 often makes so wide a gap too narrow, by a few tenths of an eV or, in the widest, by over 2 eV, so levels may lie further from one edge or both than is given, and one just inside the true gap may be missed."]}, "run_times": {"this_property": ["Our DFT code, r²SCAN single point (11 atoms, 108 k-points): 6 s on 4 vCPUs (Intel Xeon).", "Our DFT code, HSE06 single point with band energies (11 atoms, 50 k-points, bands at 1 k-point): 9 s on 16 vCPUs (AMD EPYC).", "Our DFT code, r²SCAN single point with band energies (11 atoms, 196 k-points, bands at 4 k-points): 6 s on 4 vCPUs (Intel Xeon).", "Our DFT code, r²SCAN DFPT Γ-point phonons, permittivity and Born charges with their ground state (11 atoms, 108 k-points, further k-points of its own for the field's response): 14 s on 16 vCPUs (Intel Xeon).", "pydefect, finite-size charge corrections, 28 runs: 2 to 4 s each on 4 vCPUs (AMD EPYC), summing to 76 s.", "Its runs, timed or not, include those on the perfect crystal, and the semilocal search for the defect's structures."]}}